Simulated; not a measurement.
{"formula": "TlCuPuSe3", "space_group": "Cmcm", "property": "magnetic ground state among collinear orders", "method": {"name": "r²SCAN+rVV10", "program": "dft", "known_error": "On compounds of Ce, Yb and the actinides in our tests, it told rightly whether a magnet has a net moment or is an antiferromagnet in 29 of 41, and gave moments to 30 of 43 that have no magnetic order."}, "notes": ["The moments are spins alone, and a site's is that within a sphere whose radius is about 0.4 of its atom's shortest bond.", "A label such as Se1 counts that element's sites, in the structure's order.", "The values with spin–orbit coupling rest on a further run, with no atom moved and the spins started along c. All the others leave it out. A small change in an actinide's spin doesn't show that the coupling matters little.", "A partly filled 5f shell has several states in r²SCAN, and a calculation can end in one that is up to 0.1 eV per atom above the lowest, with another gap and another ranking of the magnetic orders.", "The moments on plutonium are the spins alone, without the orbital moment, which opposes the spin and is usually as large or larger. The real moments on plutonium, and their order, may be quite different, or they may vanish. With five 5f electrons plutonium's real moment is about 1 μB at most, and with six it is zero, so a larger spin here doesn't mean a larger real moment.", "r²SCAN puts the filled 5f levels of plutonium too high and the empty ones too low, so the real gap may be much wider than r²SCAN's.", "The ground state's two gaps alone don't show whether spin–orbit coupling has inverted the bands."], "caution": "Some of these results are doubtful; see the notes after them.", "values": {"magnetic_order": "ferromagnetic", "kind_of_order_is_decided_in_this_method": false, "net_moment_μB_per_formula_unit": 4.0, "magnetisation_T": 0.3, "site_moments_μB": {"Cu": -0.12, "Pu": 4.28, "Se1": -0.1, "Se2": -0.09}, "with_spin_orbit": {"sizes_of_spin_moments_μB": {"Pu": 4.06}, "net_spin_moment_μB_per_formula_unit": 3.88}, "without_it_on_the_same_k_points": {"sizes_of_spin_moments_μB": {"Pu": 4.28}, "net_spin_moment_μB_per_formula_unit": 4.0}, "list_of_orders": [{"order": "parallel spins", "energy_meV_per_magnetic_atom": 0}, {"order": "spins opposed in none of the Pu–Pu pairs at 4.10 Å, none at 5.32 Å and all at 7.35 Å", "energy_meV_per_magnetic_atom": 0.1}, {"order": "spins opposed in all of the Pu–Pu pairs at 4.10 Å, none at 5.32 Å and half at 7.35 Å", "energy_meV_per_magnetic_atom": 9.3}, {"order": "spins opposed in none of the Pu–Pu pairs at 4.10 Å, half at 5.32 Å and none at 7.35 Å", "energy_meV_per_magnetic_atom": 12.7}, {"order": "spins opposed in all of the Pu–Pu pairs at 4.10 Å, all at 5.32 Å and half at 7.35 Å", "energy_meV_per_magnetic_atom": 26}]}, "structure": {"cell": {"a": 4.097, "b": 14.112, "c": 10.64}, "sites": [["Tl", "4c", 0, 0.2515, 0.25], ["Cu", "4c", 0, 0.5364, 0.25], ["Pu", "4a", 0, 0, 0], ["Se", "4c", 0, 0.9353, 0.25], ["Se", "8f", 0, 0.3699, 0.5603]], "relaxed_in": "r²SCAN+rVV10", "starting_structure": "a calculated one from the Alexandria database"}, "ground_state": {"method": "r²SCAN+rVV10", "program": "dft", "energy_above_hull_meV_per_atom": 0}, "notes_on_the_results": {"notes": ["By their coarse meshes of k-points, the list's energies can be several meV off.", "The magnetic order is undecided, since the lowest states are too close to rank with confidence. One of them has opposed spins and no net moment, and the values are for another. The pairs that Se bridges at over 140° are Pu–Se–Pu at 5.32 Å (142°).", "This is the lowest state found from nine collinear starts. The list's distances and energies, per Pu, are from rougher runs with fewer k-points, on the structure relaxed from parallel spins. With the full k-points, and relaxed only where that promised a gain, the best other state lies 0.1 meV per Pu higher. The list leaves out further states, from +13.9 up."]}}